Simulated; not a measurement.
{"formula": "Ca3BiP", "space_group": "C2/c", "property": "spin–orbit splittings at the band edges", "method": {"name": "r²SCAN with spin–orbit coupling", "program": "dft", "known_error": "In our tests on 11 semiconductors with no atom heavier than tellurium, r²SCAN's split-off energies were typically 5% under the measured ones (in Carrier and Wei, arXiv:cond-mat/0403409), while its gaps are usually too narrow, and its spin splittings have had only one test against measurement (Sakano et al., arXiv:1205.3005)."}, "notes": ["The bands, and so the gap, were made self-consistent with spin–orbit coupling, with no atom moved.", "The crystal has an inversion, which with time reversal keeps every level twofold, so no band's spins are split.", "The remaining notes are on the crystal's structure and ground state.", "Without spin–orbit coupling, the gap in r²SCAN+rVV10 of a compound of Pb, Bi or Po can be far wider than the real one, as it is in PbTe and Bi₂Te₃.", "With spin–orbit coupling a gap in r²SCAN+rVV10 is usually too narrow, so it needn't be nearer the real one than the gap without."], "caution": "The crystal's structure or ground state is in some doubt; see the notes after the results.", "structure": {"cell": {"a": 13.306, "b": 7.585, "c": 13.103, "beta": 109.11}, "sites": [["Ca", "8f", 0.0771, 0.2338, 0.0764], ["Ca", "8f", 0.1493, 0.4703, 0.8309], ["Ca", "8f", 0.1596, 0.0326, 0.3642], ["Bi", "8f", 0.1328, 0.2096, 0.6295], ["P", "4c", 0.25, 0.25, 0], ["P", "4e", 0, 0.2682, 0.25]], "relaxed_in": "r²SCAN+rVV10", "starting_structure": "a calculated one from the Alexandria database"}, "values": {"r²SCAN_gap_without_the_coupling_eV": 1.39, "r²SCAN_gap_with_the_coupling_eV": 1.07, "valence_top_at": "Γ", "conduction_bottom_at": "Γ", "valence_spin_splitting_meV": 0, "valence_spin_splitting_coefficient_α_eV_Å": 0, "conduction_spin_splitting_meV": 0, "conduction_spin_splitting_coefficient_α_eV_Å": 0}, "ground_state": {"method": "r²SCAN+rVV10", "program": "dft", "energy_above_hull_meV_per_atom": 23, "magnetic_order": "none"}, "notes_on_the_results": {"notes": ["Without the coupling, the valence edge at Γ has three levels within 95 meV. With it, the second pair of levels there lies 34 meV lower than the first, and the third 688 meV lower. The closest fit to one threefold level has a split-off energy of 668 meV. That doesn't count as a value, since without the coupling another level lies 550 meV lower, and the coupling here may be strong enough to mingle the two.", "Without the coupling, the conduction edge isn't a threefold level that lies clear of the other bands, so it gets no split-off energy.", "The remaining notes are on the crystal's structure and ground state.", "The crystal lies 23 meV per atom above another structure of this formula, one from OQMD in space group Pnma."]}, "run_times": {"this_property": ["r²SCAN single point (20 atoms, 18 k-points): 20 s on 4 vCPUs (Intel Xeon).", "r²SCAN single point (20 atoms, 64 k-points): 11 s on 16 vCPUs (Intel Xeon).", "r²SCAN single point with band energies (20 atoms, 18 k-points, bands at 60 k-points): 20 s on 16 vCPUs (Intel Xeon).", "r²SCAN single point with band energies (20 atoms, 18 k-points, bands at 5 k-points): 14 s on 4 vCPUs (Intel Xeon).", "r²SCAN+SOC single point with band energies (20 atoms, 18 k-points, with a search for the band edges over many further k-points): 26 s on 16 vCPUs (Intel Xeon).", "Together these used 17 vCPU-minutes."]}}